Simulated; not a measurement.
{"formula": "K3VO2(SO4)2", "space_group": "P2_1", "property": "elastic stiffness", "method": {"name": "r²SCAN, from the stresses under strains of about 1% with the atoms relaxed, at 0 K", "program": "dft", "known_error": "In our tests of r²SCAN on semiconductors and insulators without moments, the bulk modulus was typically 6% from the measured one (167 crystals), and the shear modulus 4%, mostly too high (57)."}, "notes": ["The constants are the independent ones, in Voigt's notation, with x along a and y in the plane of a and b.", "The first three moduli are a polycrystal's, as Hill's means of Reuss's and Voigt's bounds, and they give the sound speeds and the Debye temperature. The hydrostatic bulk modulus is a single crystal's, in the limit of zero pressure. The minimum conductivity is Cahill's estimate of what vibrations alone would carry in the same solid fully disordered, at high temperature, and isn't the crystal's.", "An elastically stable crystal can still have unstable vibrations.", "The remaining notes are on the crystal's structure and ground state.", "In a chromate or an alkali metal's vanadate, the gap in r²SCAN can be too wide, as four were by 15 to 23% in our tests."], "values": {"bulk_modulus_GPa": 23.5, "shear_modulus_GPa": 12.6, "young_modulus_GPa": 32.2, "poisson_ratio": 0.27, "elastically_stable": true, "elastic_constants_GPa": {"C11": 47.1, "C12": 13.5, "C13": 13.7, "C22": 43.7, "C23": 12.6, "C33": 43.2, "C44": 11.5, "C55": 10.4, "C66": 12.1, "C15": -3.1, "C25": 2.5, "C35": -5.0, "C46": 0.3}, "density_g_per_cm3": 2.52, "hydrostatic_bulk_modulus_GPa": 23.4, "bulk_modulus_bounds_GPa": [23.4, 23.7], "shear_modulus_bounds_GPa": [12.2, 13.1], "universal_anisotropy_index": 0.38, "bulk_over_shear_modulus": 1.86, "young_moduli_along_x_y_z_GPa": [39.9, 36.0, 35.0], "linear_compressibilities_along_x_y_z_per_TPa": [13.2, 13.7, 15.9], "longitudinal_sound_speed_km_per_s": 4.0, "transverse_sound_speed_km_per_s": 2.24, "mean_sound_speed_km_per_s": 2.49, "debye_temperature_K": 293, "minimum_lattice_thermal_conductivity_W_per_m_K": 0.74}, "structure": {"cell": {"a": 7.369, "b": 7.23, "c": 10.007, "beta": 104.27}, "sites": [["K", "2a", 0.0128, 0, 0.2333], ["K", "2a", 0.2856, 0.5651, 0.4508], ["K", "2a", 0.4157, 0.2628, 0.0901], ["V", "2a", 0.2497, -0.0112, 0.6462], ["S", "2a", 0.0525, 0.9662, 0.8452], ["S", "2a", 0.4642, 0.2995, 0.7537], ["O", "2a", 0.0572, 0.1334, 0.7586], ["O", "2a", 0.0788, 0.9517, 0.5121], ["O", "2a", 0.1198, 0.0033, 0.9912], ["O", "2a", 0.1294, 0.3751, 0.1923], ["O", "2a", 0.1938, 0.8403, 0.7964], ["O", "2a", 0.3268, 0.2379, 0.6162], ["O", "2a", 0.3611, 0.8499, 0.2794], ["O", "2a", 0.3783, 0.4535, 0.81], ["O", "2a", 0.4224, 0.8598, 0.6267], ["O", "2a", 0.4768, 0.1321, 0.8406]], "relaxed_in": "r²SCAN", "starting_structure": "a calculated one from the Materials Project"}, "ground_state": {"method": "r²SCAN", "program": "dft", "energy_above_hull_meV_per_atom": 7, "magnetic_order": "none"}, "run_times": {"this_property": ["r²SCAN relaxation in a fixed cell for the elastic constants, 9 runs (32 atoms, 36 k-points): from 20 s (2 steps) to 87 s (8 steps) on 16 vCPUs (AMD EPYC), summing to 8.1 min."]}}